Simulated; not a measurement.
{"formula": "Dy2O3", "space_group": "C2/m", "property": "point defect", "of": {"defect": "O vacancy", "site": ["O", "4i", 0.0287, 0, 0.6564]}, "method": {"name": "HSE06 supercell at one k-point, with the atoms held where r²SCAN left them after a search in PBEsol, and corrected for its size", "program": "VASP 6.6.1, with our DFT code for the band gap and the permittivities, and pydefect 0.10.1 for the correction", "known_error": "Seven anion vacancies' levels were 0.5 eV from measured ones on average."}, "notes": ["The remaining notes are on the crystal's structure and ground state.", "Dy is calculated as trivalent, with its 4f electrons held in the core, so their moment and levels are left out. Its PAW file is pslibrary's, regenerated with an added f projector that was set by agreement with VASP.", "The gap in r²SCAN is usually too narrow, but the 4f levels that are left out, above all Pr's and Tb's, can really lie inside a wide gap, and make the real one narrower still."], "caution": "Some of these results are doubtful; see the notes after them.", "values": {"host_band_gap_eV": 5.56, "stable_charges": [2, 1, 0, -1, -2], "transition_levels": [{"charges": "+2/+1", "above_valence_band_eV": 3.75, "below_conduction_band_eV": 1.81}, {"charges": "+1/0", "above_valence_band_eV": 4.29, "below_conduction_band_eV": 1.27}, {"charges": "0/-1", "above_valence_band_eV": 5.16, "below_conduction_band_eV": 0.4}, {"charges": "-1/-2", "above_valence_band_eV": 5.37, "below_conduction_band_eV": 0.19}]}, "structure": {"cell": {"a": 13.91, "b": 3.486, "c": 8.596, "beta": 100.07}, "sites": [["Dy", "4i", 0.135, 0, 0.487], ["Dy", "4i", 0.1907, 0, 0.1373], ["Dy", "4i", 0.4669, 0, 0.1869], ["O", "2a", 0, 0, 0], ["O", "4i", 0.0287, 0, 0.6564], ["O", "4i", 0.2941, 0, 0.3764], ["O", "4i", 0.3251, 0, 0.0299], ["O", "4i", 0.3721, 0, 0.7175]], "relaxed_in": "r²SCAN", "starting_structure": "a calculated one from the Open Quantum Materials Database"}, "ground_state": {"method": "r²SCAN", "program": "our DFT code", "energy_above_hull_meV_per_atom": 27, "magnetic_order_without_4f_moments": "none"}, "notes_on_the_results": {"notes": ["Charges from +2 to −2 were calculated, in a supercell of 75 atoms whose images lie 10.2 Å apart. There, at one mean-value k-point, away from Γ, VASP relaxed 14 defect structures with PBEsol, and then, with r²SCAN, the best at each charge that the defect held. A relaxation stops, often at its first step in the second functional, once it is predicted to gain under 4 meV more in the first or 8 meV in the second, and that gain is counted. One that runs out of steps may have up to 50 meV left. The size correction (after Kumagai and Oba) uses a static permittivity of 18 to 28 by axis. Of three sites it is on the one that is lowest at a charge of +2, by 0.26 and 0.57 eV in PBEsol. Its other charges were started only there, and on another site its levels may differ. Of the five sites that O has, only three were calculated.", "VASP then ran HSE06 on five of the defect's structures and on the perfect cell, with the atoms held. Those are the states that were stable in r²SCAN or might become so, and the hybrid hasn't tested any other charge. The valence-band top is the perfect cell's highest level, moved by r²SCAN's step from its k-point to the true top, and the gap of 5.6 eV is HSE06's by our DFT code. The 4f electrons of Dy are held in the core, so any band edge, level or trapping that they would bring is left out.", "As the Fermi level rises through the gap, the defect's charge goes from +2 to +1, then 0, then −1, then −2. (+2/+1) lies 3.75 eV above the valence-band top and 1.81 eV below the conduction-band bottom. (+1/0) lies 4.29 eV above the valence-band top and 1.27 eV below the conduction-band bottom. (0/−1) lies 5.16 eV above the valence-band top and 0.40 eV below the conduction-band bottom. (−1/−2) lies 5.37 eV above the valence-band top and 0.19 eV below the conduction-band bottom.", "Counting from the valence-band top, the study from r²SCAN's energies, in the same gap, has (+2/+1) at 3.67 eV; (+1/0) at 4.33 eV; (0/−1) at 5.11 eV; (−1/−2) at 5.37 eV.", "At a charge of +2, its 4 nearest Dy (at first 2.20 to 2.39 Å away) move about 0.15 Å outwards, and its nearest O (at first 2.67 Å away) moves about 0.35 Å inwards. At a charge of +1, with one unpaired electron and 83% of the atoms' spin on four Dy, its 4 nearest Dy (at first 2.20 to 2.39 Å away) move about 0.05 Å outwards, and its nearest O (at first 2.67 Å away) moves about 0.2 Å inwards. At a charge of 0, its 4 nearest Dy (at first 2.20 to 2.39 Å away) move about 0.05 Å outwards, and its nearest O (at first 2.67 Å away) moves about 0.05 Å inwards. At a charge of −1, with one unpaired electron and 53% of the atoms' spin on three Dy, its 4 nearest Dy (at first 2.20 to 2.39 Å away) move about 0.05 Å inwards, and its nearest O (at first 2.67 Å away) moves by under 0.05 Å on average. At a charge of −2, its 4 nearest Dy (at first 2.20 to 2.39 Å away) move about 0.05 Å inwards, and its nearest O (at first 2.67 Å away) moves by under 0.05 Å on average.", "That near the conduction-band bottom, and at so high a charge, (−1/−2) may not lie in the gap at all, given the error of the correction for the cell's size.", "The charge −1 is stable by only 0.10 eV, which is within this method's error, so it may not be stable at all. HSE06 often makes so wide a gap too narrow, by a few tenths of an eV or, in the widest, by over 2 eV, so levels may lie further from one edge or both than is given, and one just inside the true gap may be missed.", "The remaining notes are on the crystal's structure and ground state.", "The crystal lies 27 meV per atom above another structure of this formula, one from the Materials Project in space group Ia-3."]}, "run_times": {"this_property": ["Our DFT code, r²SCAN single point (15 atoms, 60 k-points): 9 s on 4 vCPUs (AMD EPYC).", "Our DFT code, HSE06 single point with band energies (15 atoms, 36 k-points, bands at 4 k-points): 94 s on 16 vCPUs (AMD EPYC).", "Our DFT code, r²SCAN single point with band energies (15 atoms, 108 k-points, bands at 4 k-points): 11 s on 4 vCPUs (AMD EPYC).", "Our DFT code, r²SCAN DFPT Γ-point phonons, permittivity and Born charges with their ground state (15 atoms, 60 k-points, 80-point k-mesh for the field's response in a reduced basis, 192-point k-mesh for the sum of the electric susceptibility): 12 min on 16 vCPUs (Intel Xeon).", "pydefect, finite-size charge corrections, 20 runs: 2 to 4 s each on 4 vCPUs (AMD EPYC), summing to 48 s.", "Its runs, timed or not, include those on the perfect crystal, and the semilocal search for the defect's structures."]}}